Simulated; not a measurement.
{"formula": "MgGaSn4", "space_group": "P2_1/c", "property": "relaxed structure and formation energy", "method": {"name": "r²SCAN", "program": "dft", "known_error": "On alloys and other crystals with few anions or none in our tests, it missed measured formation enthalpies by 0.05 eV per atom and volumes by 1.5% on average. Its competing phases and elements may have used any of our builds. Put on one zero, their energies agreed within 0.13 meV per atom in nine of ten, but about one magnetic run in fifty ended in another state."}, "notes": ["DFT took every step of the relaxation. No distortion of lower symmetry was looked for, except any that an order of spins or orbitals brings, so the crystal may be unstable against one.", "The values with spin–orbit coupling rest on a further run, with no atom moved. All the others leave it out.", "The hull is built from a list of measured and predicted phases of these elements, in the same method. Most of those were relaxed by a learned potential and then loosely by DFT, which in a few left the potential's cell as it was.", "The states at the Fermi level are averaged over about 0.1 eV.", "A label such as Sn1 counts that element's sites, in the structure's order.", "The formation energy is relative to hcp Mg, α-Ga and grey Sn.", "Our list of phases has no other structure of this formula, so none was compared.", "r²SCAN puts grey tin, the reference for Sn, about 0.1 eV per atom too far below white tin, the metal (against the real difference in Mehl et al., arXiv:2010.07168). So a metal's formation energy can be about 0.1 eV too high for each Sn atom, as our fit to measured intermetallics also finds, with a wide scatter. That changes its energy above the hull only where elemental Sn is a competing phase."], "caution": "Some of these results are doubtful; see the notes after them.", "values": {"formation_energy_eV_per_atom": 0.136, "energy_above_hull_meV_per_atom": 207, "cohesive_energy_eV_per_atom": 2.8, "band_gap_eV": 0.0, "states_at_fermi_level_per_eV_per_atom": 0.43, "unenhanced_sommerfeld_coefficient_mJ_per_K2_per_mol_of_atoms": 1.01, "density_g_per_cm3": 6.23, "volume_Å3_per_atom": 25.27, "magnetic_order": "none", "formation_energy_with_spin_orbit_eV_per_atom": 0.138, "band_gap_with_spin_orbit_eV": 0.0, "states_at_fermi_level_with_spin_orbit_per_eV_per_atom": 0.43, "dimensions_of_bonding": 3, "is_polar": false, "nearest_neighbours_Å": {"Ga–Sn": 2.9, "Sn–Sn": 3.0, "Mg–Sn": 3.04}, "neighbours": {"Mg": "8 Sn at 3.04 to 3.46 Å and 2 Ga at 3.25 Å [2 more Sn at 4.13 Å]", "Ga": "6 Sn (2 at 2.90, 2 at 2.98 and 2 at 3.09 Å) and 2 Mg at 3.25 Å", "Sn1": "5 Sn at 3.00 to 3.43 Å, 3 Mg (1 at 3.04, 1 at 3.13 and 1 at 3.46 Å) and 1 Ga at 3.09 Å", "Sn2": "2 Ga at 2.90 and 2.98 Å, 1 Mg at 3.05 Å and 5 Sn at 3.08 to 3.43 Å"}, "lowest_mixture_of_other_formulas": [{"formula": "Sn", "share_of_atoms": 0.617}, {"formula": "Mg2Ga5", "space_group": "I4/mmm", "share_of_atoms": 0.233, "formation_energy_eV_per_atom": -0.137, "structure_is_from": "the Materials Project"}, {"formula": "Mg2Sn", "space_group": "Fm-3m", "share_of_atoms": 0.15, "formation_energy_eV_per_atom": -0.26, "structure_is_from": "the Materials Project"}], "energy_above_that_mixture_meV_per_atom": 207}, "structure": {"cell": {"a": 6.497, "b": 8.579, "c": 5.879, "beta": 112.27}, "sites": [["Mg", "2a", 0, 0, 0], ["Ga", "2b", 0.5, 0, 0], ["Sn", "4e", 0.1106, 0.1555, 0.578], ["Sn", "4e", 0.4011, 0.6642, -0.1228]], "relaxed_in": "r²SCAN", "before_relaxation": {"source": "a calculated one from the Alexandria database", "space_group": "P2_1/c", "cell": {"a": 6.257, "b": 8.938, "c": 5.97, "beta": 112.95}, "sites": [["Mg", "2a", 0, 0, 0], ["Ga", "2b", 0.5, 0, 0], ["Sn", "4e", 0.107, 0.1619, 0.5897], ["Sn", "4e", 0.4244, 0.6673, 0.0104]]}}, "notes_on_the_results": {"notes": ["The crystal's relaxation moved far from the starting structure.", "Started from a learned potential's guess instead, DFT relaxes the crystal into another form, which isn't clearly lower.", "No moments survive from a start with parallel spins."]}, "run_times": {"relaxation_and_ground_state": ["The learned potential PET-MAD, first guess at the structure, which DFT may not use (12 atoms): 12 s on 4 vCPUs (AMD EPYC).", "r²SCAN single point, 4 runs (12 atoms): from 13 s (108 k-points, light settings) to 20 s (32 k-points, spin-polarised) on 4 vCPUs (Intel Xeon), summing to 66 s.", "r²SCAN single point, 4 runs (12 atoms): from 8 s (120 k-points, spin-polarised, light settings) to 18 s (320 k-points) on 16 vCPUs, summing to 51 s.", "r²SCAN relaxation, 5 runs (12 atoms): from 11 s (48 k-points, 7 steps) to 46 s (320 k-points, 8 steps) on 16 vCPUs (AMD EPYC), summing to 2.1 min.", "r²SCAN single point with band energies (12 atoms, 168 k-points, bands at 218 k-points): 16 s on 16 vCPUs (AMD EPYC).", "r²SCAN single point with density of states (12 atoms, 90 k-points, 720-point k-mesh for the density of states): 12 s on 16 vCPUs (AMD EPYC).", "r²SCAN+SOC single point with density of states (12 atoms, 90 k-points, 720-point k-mesh for the density of states): 52 s on 16 vCPUs (AMD EPYC).", "Together these used 74 vCPU-minutes."]}}